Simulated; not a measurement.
{"material": "amorphous Si₃₀Ge₁₇Se₅₃", "family": "selector and phase-change alloys", "design": {"base": "Se", "second": "Si", "second_percent": 30, "third": "Ge", "third_percent": 17, "fourth": null, "fourth_percent": 0}, "nominal_atomic_percent": {"Ge": 17.0, "Se": 53.0, "Si": 30.0}, "method": "A learned potential (a NEP) cooled 6 melts of about 100 atoms (starting temperature 1200 K) at 0.7 K/ps, under 0.3 GPa, and another, PET-MAD, annealed them. r²SCAN+rVV10 then relaxed each glass's atoms and volume at 0 K. The melts were cooled under a load, which was chosen to bring six trial glasses near their measured densities. So fast a quench leaves more disorder than a real glass has, and the composition may really crystallise or unmix. VASP then calculated the cells in r²SCAN+rVV10 at one k-point, without spin. A cell counts as relaxed if no force is over 0.15 eV/Å. A learned potential proposes how the ions follow a strain or a field, and directions in which it slides are pinned. That can leave one cell's modulus a fifth too high. The moduli are Voigt's averages, an upper bound. Neighbours are counted within 0.4 Å of the sum of their covalent radii but not across four-membered rings, and their means are over the atoms. The mean bond length averages each kind of bond's median. The formation energy is from the elements' crystals and molecules, whose runs had their own cutoff and k-meshes, with no correction. The electrons' responses are plain r²SCAN's. The spectrum is of independent electrons on a finer mesh, with the empty bands raised by HSE06's shift. Tauc's line is fitted where α is 100,000 to 400,000 per cm. The index is at 1550 nm, from that spectrum alone. The index leaves out the defects' absorption, below the Tauc gap or under 0.25 eV in r²SCAN. A nearly gapless cell's index can be a fifth from the others'.", "check_against_measurements": {"summary": "Against measurements on chalcogenide films and glasses, this method's mean error, and its root-mean-square error in a change, were: density 3% low and 4% (32 cases, and 1 with no value); Young's modulus 14% low and 20% (32 cases); index 7% high and 11% (18 cases); dielectric constant κ 4% high and 24% (8 cases, and 2 with no value); Tauc gap 22% low and 29% (27 cases). Over amorphous materials of all sorts, they were 1% high and 2% for 50 bond lengths, and 1% high and 13% for 53 coordination numbers. Between like materials the Tauc gap did no better than predicting no change. There were too few cases to judge dielectric constant κ. No formation energy or thermal conductivity was compared.", "properties": {"density": {"bar": "met", "least_change_taken_as_resolved": "10%"}, "Young's modulus": {"bar": "missed, with an error in a change of 20%, against a bar of 13% and 44% for predicting no change", "least_change_taken_as_resolved": "22%"}, "refractive index": {"bar": "missed, with an error in a change of 11%, against a bar of 3.5% and 22% for predicting no change", "least_change_taken_as_resolved": "13%"}, "mean bond length": {"bar": "missed, with an error in a change of 2.7% among films, against a bar of 2% and 22% for predicting no change", "least_change_taken_as_resolved": "4%"}, "mean coordination number": {"bar": "missed, with an error in a change of 13% (15% among films), against a bar of 10% and 69% for predicting no change", "least_change_taken_as_resolved": "17%"}}, "failed": {"Tauc gap, between like materials": "an error in a change of 29%, against a bar of 9% and 24% for predicting no change"}}, "remarks": ["Tauc's line is fitted to the cells' mean r²SCAN spectrum of independent electrons, raised by that much, where α is 100,000 to 400,000 cm⁻¹."], "density_g_per_cm3": {"mean": 3.738, "standard_error": 0.022, "cells": 6}, "youngs_modulus_gpa": {"mean": 24.632, "standard_error": 0.924, "cells": 6}, "refractive_index": {"mean": 2.653, "standard_error": 0.021, "cells": 4}, "static_dielectric_constant": {"mean": 10.4, "standard_error": 0.264, "cells": 3}, "tauc_gap_ev": {"mean": 1.609, "standard_error": 0.066, "cells": 4}, "mean_coordination": {"mean": 2.907, "standard_error": 0.014, "cells": 6}, "mean_bond_length_angstrom": {"mean": 2.37, "standard_error": 0.002, "cells": 6}, "formation_energy_ev_per_atom": {"mean": -0.237, "standard_error": 0.003, "cells": 6}, "reuss_lower_bound_on_youngs_modulus_gpa": 22.168, "neighbours": {"Ge": {"Ge": {"number": 1.039, "median_distance_angstrom": 2.528}, "Se": {"number": 1.765, "median_distance_angstrom": 2.521}, "Si": {"number": 0.598, "median_distance_angstrom": 2.423}}, "Se": {"Ge": {"number": 0.566, "median_distance_angstrom": 2.521}, "Si": {"number": 1.563, "median_distance_angstrom": 2.295}}, "Si": {"Ge": {"number": 0.339, "median_distance_angstrom": 2.423}, "Se": {"number": 2.761, "median_distance_angstrom": 2.295}, "Si": {"number": 0.9, "median_distance_angstrom": 2.352}}}, "spectrum": {"note": "Near and below the gap it includes the defect states that so fast a quench leaves.", "photon_energy_ev": [0.6, 1.1, 1.6, 2.1, 2.6, 3.1, 3.6, 4.1, 4.6], "epsilon_2": [0.09, 0.27, 0.692, 1.573, 2.963, 4.506, 6.064, 7.411, 8.375]}, "notes_on_the_results": {"remarks": ["Cell 3 gave no response to a field. Its ε∞ was very uneven or far too large, as a level in the gap can make it, and is left out.", "HSE06's highest filled and lowest empty levels at Γ, which may be a defect's, lie 0.99, 1.12, 0.91, 1.55 eV apart in the cells. It puts the six levels on each side of the gap 0.44 eV further apart, on average, than r²SCAN does.", "The cells' own indices are 2.711, 2.630, 2.655, 2.616, and those cells' mean density is 3.760 g/cm³."]}, "run_times": ["melt and quench on a learned NEP in LAMMPS, and an anneal on PET-MAD-S 1.6, 6 runs (100 atoms): 1,496 to 1,536 s each on 4 vCPUs (AMD EPYC).", "r²SCAN+rVV10 relaxation in VASP, 6 runs (100 atoms): 563 to 1,975 s each on 16 vCPUs (AMD EPYC).", "r²SCAN response to a field in VASP, 4 runs (100 atoms): 977 to 2,555 s each on 16 vCPUs (AMD EPYC, Intel Xeon).", "r²SCAN+rVV10 force constants in VASP, 4 runs (100 atoms): 397 to 1,059 s each on 16 vCPUs (AMD EPYC).", "r²SCAN+rVV10 elastic constants in VASP, 6 runs (100 atoms): 877 to 1,376 s each on 16 vCPUs (AMD EPYC).", "HSE06 levels in VASP, 4 runs (100 atoms): 88 to 185 s each on 16 vCPUs (AMD EPYC, Intel Xeon).", "r²SCAN optical spectrum in VASP, 4 runs (100 atoms): 424 to 729 s each on 16 vCPUs (AMD EPYC)."]}